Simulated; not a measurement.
{"formula": "Tl2CrO4", "space_group": "Pnma", "property": "band gap", "method": {"name": "HSE06, without phonons or spin–orbit coupling, but for the values that name the coupling", "program": "dft", "known_error": "We have no test on chromates, and in our tests on 35 oxides of other early transition metals with wide gaps, HSE06 lay 1.0 eV above the measured edge of absorption on average."}, "notes": ["The chromate ion also absorbs light below this gap, by an excitation within the ion, so the gap is no edge of absorption.", "The change that spin–orbit coupling makes to the gap is from HSE06 made self-consistent with it.", "Coordinates of k are in the reciprocal axes of the conventional cell."], "structure": {"cell": {"a": 7.933, "b": 5.864, "c": 10.812}, "sites": [["Tl", "4c", 0.0071, 0.25, 0.211], ["Tl", "4c", 0.3226, 0.25, 0.9244], ["Cr", "4c", 0.2846, 0.25, 0.5757], ["O", "4c", 0.2289, 0.25, 0.4283], ["O", "4c", 0.491, 0.25, 0.5861], ["O", "8d", 0.2086, 0.018, 0.6407]], "relaxed_in": "r²SCAN", "starting_structure": "a measured one from the Crystallography Open Database"}, "values": {"band_gap_eV": 3.3, "gap_type": "indirect", "valence_top_at": "zone-boundary point k = (0, 0.5, 0)", "conduction_bottom_at": "zone-boundary point k = (0.5, 0, 0)", "least_direct_gap_eV": 3.54, "least_direct_gap_at": "zone-boundary point k = (0, 0.5, 0.5)", "band_gap_with_spin_orbit_eV": 3.25, "least_direct_gap_with_spin_orbit_eV": 3.5}, "ground_state": {"method": "r²SCAN", "program": "dft", "energy_above_hull_meV_per_atom": 0, "band_gap_eV": 2.5, "band_gap_with_spin_orbit_eV": 2.46, "magnetic_order": "none"}, "run_times": {"this_property": ["HSE06 single point with band energies (28 atoms, 24 k-points, bands at 5 k-points): 27 s on 32 vCPUs (AMD EPYC).", "HSE06 single point with band energies (28 atoms, 12 k-points, bands at 3 k-points): 25 s on 16 vCPUs (AMD EPYC).", "HSE06+SOC single point with band energies (28 atoms, 12 k-points, bands at 3 k-points): 2.2 min on 32 vCPUs (AMD EPYC).", "Together these used 93 vCPU-minutes."]}}